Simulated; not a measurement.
{"formula": "AgAlO2", "space_group": "R3m", "property": "elastic stiffness", "method": {"name": "r²SCAN, from the stresses under small strains with the atoms relaxed, at 0 K", "program": "dft", "known_error": "In our tests of r²SCAN on semiconductors and insulators without moments, the bulk modulus was typically 6% from the measured one (167 crystals), and the shear modulus 4%, mostly too high (57)."}, "notes": ["The remaining notes are on the crystal's structure and ground state.", "r²SCAN puts Cu's and Ag's filled d levels too high, so such a compound's gap is typically 0.8 to 1.5 eV too narrow, and can close."], "caution": "Some of these results are doubtful; see the notes after them.", "values": {"bulk_modulus_GPa": null, "shear_modulus_GPa": null, "young_modulus_GPa": null, "poisson_ratio": null, "elastically_stable": null, "elastic_constants_GPa": null, "density_g_per_cm3": 6.46}, "structure": {"cell": {"a": 2.858, "c": 18.174}, "sites": [["Ag", "3a", 0, 0, 0], ["Al", "3a", 0, 0, 0.1627], ["O", "3a", 0, 0, 0.4405], ["O", "3a", 0, 0, 0.8809]], "relaxed_in": "r²SCAN", "starting_structure": "a calculated one from the Alexandria database"}, "ground_state": {"method": "r²SCAN", "program": "dft", "energy_above_hull_meV_per_atom": 80, "magnetic_order": "none"}, "notes_on_the_results": {"notes": ["A strain of about 1% moves atoms by up to 0.62 Å, and that cell ends about 27 meV per atom below the relaxed crystal. So the crystal is unstable, or only a small barrier keeps it from a lower structure, and there are no reliable elastic constants. Atoms of the site Ag move furthest, one of them roughly along [120], under the strain ε₁ = +1% (x along a and y in the plane of a and b).", "A linear fit to the stresses all the same gives, in GPa, C₁₁ = 141, C₁₂ = 201, C₁₃ = 45.9, C₃₃ = 425, C₄₄ = −279, C₁₄ = 159 (atoms relaxed under strains of about 1%, x along a and y in the plane of a and b). By those the crystal would be mechanically unstable, but such a fit can't show that it is. These numbers may be far off, and don't count as results.", "That fit includes the lower structure's stress, so its numbers aren't this crystal's.", "The remaining notes are on the crystal's structure and ground state.", "The crystal lies 80 meV per atom above another structure of this formula, a measured one (COD 1509232) in space group P6_3/mmc."]}, "run_times": {"this_property": ["r²SCAN relaxation in a fixed cell for the elastic constants, 4 runs (4 atoms, 400 k-points): from 31 s to 35 s (both of those: 7 steps) on 4 vCPUs (AMD EPYC), summing to 2.2 min."]}}